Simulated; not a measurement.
{"formula": "Sr3Cu2Fe2O5Se2", "space_group": "I4/mmm", "property": "electronic permittivity and Born charges", "method": {"name": "HSE06 perturbation theory, with the ions held, on the structure from r²SCAN, in its magnetic order and averaged over that order's domains", "program": "dft", "known_error": "In our tests of HSE06 on 15 magnetic insulators, beside four in which it gave no value or didn't finish, the electronic permittivity was typically 6% from the measured one, and no crystal's mean error was much over 10%, except in two compounds of Eu, whose values were 20 and 51% too high."}, "notes": ["The structure's stability wasn't tested in HSE06.", "The remaining notes are on the crystal's structure and ground state.", "r²SCAN can choose the wrong magnetic order, or give one to a crystal that really has none."], "caution": "Some of these results are doubtful; see the notes after them.", "values": {"electronic_permittivity": null, "refractive_index": null, "principal_refractive_indices": null, "birefringence": null, "reflectance_below_the_gap": null, "electronic_polarisability_Å3_per_formula_unit": null, "electronic_permittivity_tensor": null, "born_charges_e": null}, "structure": {"cell": {"a": 3.943, "c": 27.14}, "sites": [["Sr", "2a", 0, 0, 0], ["Sr", "4e", 0, 0, 0.1367], ["Cu", "4d", 0, 0.5, 0.25], ["Fe", "4e", 0, 0, 0.4311], ["O", "2b", 0, 0, 0.5], ["O", "8g", 0, 0.5, 0.0783], ["Se", "4e", 0, 0, 0.3064]], "relaxed_in": "r²SCAN", "starting_structure": "a calculated one from the Materials Project"}, "ground_state": {"method": "r²SCAN", "program": "dft", "energy_above_hull_meV_per_atom": 0, "magnetic_order": "antiferromagnetic"}, "notes_on_the_results": {"notes": ["The numbers that follow are only as calculated, and are too unsure to count as results. The response to a field didn't converge with the k-points of our usual mesh, and a run on a finer one gave no result.", "Electronic permittivity ε∞, with the ions held: 5.77 in the plane of a and b and 5.56 along c, with a mean of 5.70. Well below the gap and above the vibrations, the mean gives a refractive index of 2.387, and the birefringence is 0.042, with the lower index for a field along c.", "Born charges in e, as means over directions, with their range over an element's sites: Sr +2.63 to +2.67, Cu +0.84, Fe +4.09, O −2.79 to −2.49, Se −2.06.", "Where the gap without exact exchange is narrow or closed, as it is here, HSE06's electronic permittivity can be far off.", "The remaining notes are on the crystal's structure and ground state.", "Without a U, the gap in r²SCAN of a compound with moments on an open d shell can be several times too narrow."]}, "run_times": {"this_property": ["HSE06 single point (28 atoms, 20 k-points, spin-polarised): 84 s on 16 vCPUs (AMD EPYC).", "HSE06 DFPT permittivity and Born charges with their ground state (28 atoms, 20 k-points, spin-polarised): 42 min on 32 vCPUs (AMD EPYC).", "PBEsol+U single point (28 atoms, 20 k-points, spin-polarised): 26 s on 4 vCPUs (AMD EPYC).", "PBEsol+U single point (28 atoms, 100 k-points, spin-polarised): 29 s on 16 vCPUs (AMD EPYC).", "PBEsol+U single point with band energies, 2 runs (28 atoms, 100 k-points, spin-polarised): 47 s (bands at 29 k-points) and 66 s (bands at 78 k-points) on 16 vCPUs (AMD EPYC).", "HSE06 DFPT permittivity and Born charges with their ground state, out of memory (28 atoms, 100 k-points, spin-polarised): 5.2 h on 32 vCPUs (AMD EPYC).", "Together these used 189 vCPU-hours."]}}